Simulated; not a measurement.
{"formula": "CuInS2", "space_group": "I-42d", "property": "the optical frequencies, with the atoms that move in each", "method": {"name": "lattice dynamics at Γ, starting from the crystal as relaxed in r²SCANh", "program": "our DFT code", "run_in": "r²SCANh", "as_run": ["Our DFT code calculated the vibrations at Γ by perturbation theory in r²SCANh, for the relaxed crystal. The force constants come from a coarser k-mesh than usual, and are corrected by the change that r²SCAN shows between the two."], "in_general": "The harmonic frequencies at the zone centre of the primitive cell are calculated in the ground state's own method and magnetic order, for a metal or an insulator. They leave out the longitudinal shift, anharmonicity and the rest of the zone, so they can't show that a crystal is stable. Against 15 or more crystals' measurements, r²SCAN's and HSE06's highest frequency was typically 2 or 3% off, more if soft. Our DFT code gives the force constants, or VASP the forces on displaced atoms, from which our own scripts take them. The scripts impose the crystal's symmetry and the acoustic sum rule, and find the modes."}, "notes": ["Our DFT code calculated the vibrations at Γ by perturbation theory in r²SCANh, for the relaxed crystal. The force constants come from a coarser k-mesh than usual, and are corrected by the change that r²SCAN shows between the two."], "values": {"lowest_optical_vibration_at_Γ_in_cm⁻¹": 72, "highest_vibration_at_Γ_without_the_longitudinal_shift_in_cm⁻¹": 328}, "structure": {"cell": {"a": 5.517, "c": 11.137}, "sites": [["Cu", "4a", 0, 0, 0], ["In", "4b", 0, 0, 0.5], ["S", "8d", 0.2251, 0.25, 0.125]], "relaxed_in": "r²SCANh", "starting_structure": "a measured one from the Crystallography Open Database"}, "notes_on_the_results": {"notes": ["Optical vibrations at Γ in cm⁻¹, each with the element that has the largest share of its kinetic energy: 72 (×2, 63% Cu), 81 (54% Cu), 89 (×2, 58% In), 93 (55% Cu), 137 (×2, 66% Cu), 156 (53% In), 231 (74% S), 240 (×2, 79% S), 276 (100% S), 293 (100% S), 295 (×2, 80% S), 320 (×2, 86% S), 326 (89% S), 326 (88% S), 328 (100% S). In a polar crystal these are the transverse frequencies.", "Each element's frequency in cm⁻¹, if one of its atoms moved in every primitive cell, all in step, with the other atoms held, as a root mean square over sites and directions: Cu 120, In 151 and S 276. The root mean square of all the frequencies at Γ, with the three acoustic ones as zero, is 217 cm⁻¹."]}, "run_times": {"this_calculation": ["Our DFT code, r²SCANh DFPT Γ-point phonons with their ground state (8 atoms, 32 k-points): 6.2 min on 16 vCPUs (AMD EPYC).", "Our DFT code, r²SCAN DFPT Γ-point phonons with their ground state (8 atoms, 32 k-points): 3.2 min on 4 vCPUs (Intel Xeon).", "Our DFT code, r²SCAN DFPT Γ-point phonons with their ground state (8 atoms, 245 k-points): 4.3 min on 16 vCPUs (Intel Xeon).", "Together these used 3.0 vCPU-hours."]}}